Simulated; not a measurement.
{"formula": "Cu2InAlSe3S", "space_group": "P1", "property": "Pockels effect", "method": {"name": "r²SCAN perturbation theory for χ⁽²⁾, the Raman tensors, the Born charges and the vibrations at Γ, in a clamped cell at 0 K and at low optical frequency", "program": "The DFT code, with our own scripts for combining those by Veithen, Gonze and Ghosez's formula", "known_error": "In our tests on three crystals whose gaps in r²SCAN are under 1.5 eV, CdSe's r was 0.9 times the measured one, GaAs's 1.4 times, and CuCl's had the wrong sign."}, "notes": ["r is in Voigt's notation, with x along a, y along b and z normal to both. Symmetry gives the entries that aren't listed, and all change sign in the inverted crystal.", "Each largest value is over all polarisations of the light and directions of the field. The field's sense, which isn't given, is the one that makes r positive, and its parts' signs follow that.", "A field E changes the refractive index n by −n³rE/2.", "Copper's filled 3d levels lie too high in r²SCAN, which often makes the gap far too narrow, so the electrons' response may be several times too large.", "The electrons' and the ions' parts are given for the six largest entries only.", "The remaining notes are on the crystal's structure and ground state.", "r²SCAN puts Cu's and Ag's filled d levels too high, so such a compound's gap is typically 0.6 to 1.1 eV too narrow, and can close."], "structure": {"cell": {"a": 5.62, "b": 5.626, "c": 6.855, "alpha": 113.94, "beta": 113.94, "gamma": 90.16}, "sites": [["Cu", "1a", 0, 0, 0], ["Cu", "1a", 0.2374, 0.7029, 0.472], ["In", "1a", 0.7251, 0.2295, 0.4848], ["Al", "1a", 0.4758, 0.473, 0.9921], ["Se", "1a", 0.1289, 0.624, 0.7517], ["Se", "1a", 0.5946, 0.0918, 0.7514], ["Se", "1a", 0.8626, 0.8275, 0.2236], ["S", "1a", 0.3441, 0.3604, 0.2231]], "relaxed_in": "r²SCAN", "starting_structure": "a calculated one from the Open Quantum Materials Database"}, "values": {"largest_r_pm_per_V": 3.7, "largest_n3r_pm_per_V": 85.4, "largest_n3r_over_the_permittivity_along_the_field_pm_per_V": 8.01, "of_the_largest_r": {"light_polarised": "at θ = 53° from z and φ = 121° from x", "field": "at θ = 50° from z and φ = 119° from x", "electrons_part_pm_per_V": 2.66, "ions_part_pm_per_V": 1.04, "clamped_permittivity_along_the_field": 10.7, "vibrations_that_give_most": [{"frequency_cm-1": 141, "part_pm_per_V": 0.45, "kinetic_energy": "62% on Cu and 28% on Se"}, {"frequency_cm-1": 300, "part_pm_per_V": 0.22, "kinetic_energy": "84% on S and 11% on In"}, {"frequency_cm-1": 178, "part_pm_per_V": 0.21, "kinetic_energy": "80% on Se and 18% on Cu"}]}, "r_pm_per_V": {"r52": -1.86, "r63": -1.8, "r41": -1.79, "r23": 1.56, "r42": 1.52, "r51": -1.08, "r13": -0.95, "r53": -0.81, "r11": -0.72, "r31": -0.62, "r43": 0.34, "r22": 0.29, "r33": 0.29, "r32": 0.28, "r21": -0.21, "r62": -0.2, "r12": -0.17, "r61": -0.05}, "electrons_parts_pm_per_V": {"r52": -0.77, "r63": -0.75, "r41": -0.75, "r23": 1.71, "r42": 1.73, "r51": -1.15}, "ions_parts_pm_per_V": {"r52": -1.08, "r63": -1.05, "r41": -1.04, "r23": -0.15, "r42": -0.21, "r51": 0.07}, "refractive_indices_for_light_polarised": {"at θ = 37° from z and φ = −146° from x": 2.816, "at θ = 76° from z and φ = −36° from x": 2.839, "at θ = 57° from z and φ = 63° from x": 2.865}}, "ground_state": {"method": "r²SCAN", "program": "dft", "energy_above_hull_meV_per_atom": 24, "magnetic_order": "none"}, "notes_on_the_results": {"notes": ["The electrons' response keeps r²SCAN's own gap, which is about 0.8 eV on its k-mesh, though a mesh can miss the band edges. The cell is clamped, as above its acoustic resonances, so the part that a piezoelectric strain adds is left out.", "The product n³r is largest for about the same light and field as r.", "The ratio of n³r to the clamped permittivity along the field is largest for about the same light and field as r."]}, "run_times": {"this_property": ["r²SCAN DFPT Raman tensors and χ⁽²⁾ with their ground state (8 atoms, 4×4×4 k-mesh, 384-point k-mesh for the density and further k-points of its own for the field's response): 58 min on 16 vCPUs (AMD EPYC).", "r²SCAN DFPT Γ-point phonons, permittivity and Born charges with their ground state (8 atoms, 150 k-points, further k-points of its own for the field's response): 2.6 min on 16 vCPUs (AMD EPYC).", "Together these used 16 vCPU-hours."]}}